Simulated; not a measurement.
{"formula": "MnSbO2(PO4)", "space_group": "Pbcn", "property": "refractive index and optical absorption", "method": {"name": "r²SCAN+U by independent particles, moved to HSE06's gap, without excitons, local fields, phonons or spin–orbit coupling", "program": "dft", "known_error": "We have no test on magnets, and in our tests on 54 other crystals with direct gaps over 1.2 eV, it missed the refractive index measured below the gap by 3% on average."}, "notes": ["In a magnet one shift for all transitions is crude, and those within an ion's own shell, which colour many such crystals, are missing. If p, d or f levels of Sb form a band edge, spin–orbit coupling mixes them, which can brighten a weak or forbidden transition, though not one that parity forbids, and can shrink the spread between polarisations.", "The onsets share the error of HSE06's gap. In our tests on eight chalcogenides of divalent manganese, HSE06 missed the measured gap by 0.3 eV on average, and was about 1 eV too narrow in the one oxide.", "The remaining notes are on the crystal's structure and ground state.", "In our tests on oxides of divalent Mn or Ni, the gap in r²SCAN with a U was mostly too narrow, by up to 1.8 eV.", "r²SCAN+U can choose the wrong magnetic order, or give one to a crystal that really has none."], "values": {"refractive_index_at_long_wavelengths": 1.86, "electronic_permittivity": 3.47, "refractive_index_at_589_nm": 1.89, "refractive_index_at_589_nm_by_polarisation": {"along a": 1.89, "along b": 1.89, "along c": 1.9}, "birefringence_at_long_wavelengths": 0.01, "birefringence_at_589_nm": 0.011, "abbe_number": 41, "onset_of_direct_absorption_at_1_per_μm_eV": 4.13, "onset_above_band_gap_eV": 0.95, "onset_of_direct_absorption_at_10_per_μm_eV": 5.55, "direct_absorption_at_589_nm_per_μm": 0, "efficiency_of_an_ideal_solar_cell_0.5_μm_thick_by_direct_absorption_percent": 0.3}, "structure": {"cell": {"a": 4.805, "b": 17.529, "c": 4.588}, "sites": [["Mn", "4c", 0, 0.0691, 0.25], ["Sb", "4c", 0, 0.7198, 0.25], ["P", "4c", 0, 0.4171, 0.25], ["O", "8d", 0.1487, 0.3686, 0.003], ["O", "8d", 0.1684, 0.2061, 0.0123], ["O", "8d", 0.2375, 0.4609, 0.3909]], "relaxed_in": "r²SCAN+U (U = 1.7 eV on Mn)", "starting_structure": "a calculated one from the Open Quantum Materials Database"}, "ground_state": {"method": "r²SCAN+U", "program": "dft", "energy_above_hull_meV_per_atom": 49, "magnetic_order": "antiferromagnetic"}, "notes_on_the_results": {"notes": ["Every transition is moved up by 0.96 eV, which makes the least direct gap 3.24 eV, as in HSE06. The band gap in HSE06 is 3.18 eV, and without phonons nothing is absorbed between the two.", "The transition across r²SCAN+U's least direct gap is forbidden or nearly so: its Kane energy 2|p|²/m is under 0.01 eV. The first transition at that point whose mean Kane energy is 1 eV or more lies 1.69 eV higher.", "Direct absorption that is under 1 per μm, but can still matter in a thick piece, begins at the least direct gap of 3.24 eV.", "Some polarisation reaches 1 per μm at 4.12 eV, and at 4.33 eV all of them do, a spread of 0.21 eV. By axis, it is first reached at 4.15 eV along a, 4.33 eV along b and 4.12 eV along c.", "Sunlight (AM1.5G) offers 1.1 mA/cm² above the band gap of 3.18 eV, of which a film 500 nm thick on a mirror, with no reflection at its front, absorbs 0.1 by direct transitions. With only the radiative loss of a perfect absorber with that gap, a film's efficiency would be 0.3%."]}, "run_times": {"this_property": ["HSE06 single point with band energies (72 atoms, 8 k-points, bands at 5 k-points, spin-polarised): 3.3 min on 32 vCPUs (Intel Xeon).", "r²SCAN+U single point with independent-particle optics (72 atoms, 64 k-points, 505 bands, k·p interpolation between the k-points, spin-polarised): 4.7 min on 16 vCPUs (AMD EPYC).", "r²SCAN+U single point with independent-particle optics (72 atoms, 64 k-points, 1 k-point for the optics, 135 empty bands, spin-polarised): 3.2 min on 16 vCPUs (AMD EPYC).", "Together these used 3.9 vCPU-hours."]}}